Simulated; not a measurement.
{"formula": "Cu3Ag", "space_group": "Pmma", "property": "relaxed structure and formation energy", "method": {"name": "r²SCAN", "program": "dft", "known_error": "On alloys and other crystals with few anions or none in our tests, it missed measured formation enthalpies by 0.05 eV per atom and volumes by 1.5% on average. Its competing phases and elements may have used any of our builds. Put on one zero, their energies agreed within 0.13 meV per atom in nine of ten, but about one magnetic run in fifty ended in another state."}, "notes": ["A learned potential took the relaxation's first steps, and DFT finished it. No distortion of lower symmetry was looked for, except any that an order of spins or orbitals brings, so the crystal may be unstable against one.", "The hull is built from a list of measured and predicted phases of these elements, in the same method. Most of those were relaxed by a learned potential and then loosely by DFT, which in a few left the potential's cell as it was.", "In our tests the cohesive energies of 22 transition metals missed by 0.4 eV per atom on average, and a compound carries its elements' errors in proportion.", "The states at the Fermi level are averaged over about 0.1 eV.", "A label such as Cu1 counts that element's sites, in the structure's order.", "The formation energy is relative to fcc Cu and fcc Ag."], "structure": {"cell": {"a": 3.748, "b": 3.706, "c": 7.451}, "sites": [["Cu", "2e", 0.25, 0, 0.1118], ["Cu", "2e", 0.25, 0, 0.642], ["Cu", "2f", 0.25, 0.5, 0.8871], ["Ag", "2f", 0.25, 0.5, 0.3646]], "relaxed_in": "r²SCAN", "before_relaxation": {"source": "a calculated one from the Open Quantum Materials Database", "space_group": "Pmma", "cell": {"a": 3.796, "b": 3.749, "c": 7.516}, "sites": [["Cu", "2e", 0.25, 0, 0.1123], ["Cu", "2e", 0.25, 0, 0.6396], ["Cu", "2f", 0.25, 0.5, 0.8868], ["Ag", "2f", 0.25, 0.5, 0.3643]]}}, "values": {"formation_energy_eV_per_atom": 0.088, "energy_above_hull_meV_per_atom": 88, "cohesive_energy_eV_per_atom": 3.55, "band_gap_eV": 0.0, "states_at_fermi_level_per_eV_per_atom": 0.27, "unenhanced_sommerfeld_coefficient_mJ_per_K2_per_mol_of_atoms": 0.64, "density_g_per_cm3": 9.58, "volume_Å3_per_atom": 12.94, "magnetic_order": "none", "dimensions_of_bonding": 3, "is_polar": false, "nearest_neighbours_Å": {"Cu–Cu": 2.5, "Cu–Ag": 2.64}, "neighbours": {"Cu1": "10 Cu at 2.50 to 2.64 Å and 2 Ag at 2.64 Å [cuboctahedron]", "Cu2": "6 Cu (2 at 2.60, 2 at 2.62 and 2 at 2.83 Å) and 6 Ag (4 at 2.64 and 2 at 2.78 Å) [cuboctahedron]", "Cu3": "10 Cu at 2.50 to 2.64 Å and 2 Ag at 2.65 Å [cuboctahedron]", "Ag": "10 Cu (6 at 2.64, 2 at 2.65 and 2 at 2.78 Å) and 2 Ag at 2.75 Å [cuboctahedron]"}, "lowest_mixture_of_other_formulas": [{"formula": "Cu", "share_of_atoms": 0.75}, {"formula": "Ag", "share_of_atoms": 0.25}], "energy_above_that_mixture_meV_per_atom": 88}, "notes_on_the_results": {"notes": ["Another structure of this formula, one from OQMD in space group P4/nmm, lies 31 meV per atom below the crystal. That structure has a formation energy of 0.058 eV per atom and 12.9 Å³ per atom, and is listed with 8 atoms in its primitive cell. On its own mesh of k-points, that structure's gap is zero in r²SCAN.", "No lower state came from starting with parallel spins."]}, "run_times": {"relaxation_and_ground_state": ["The learned potential PET-MAD, first guess at the structure, which DFT may not use (8 atoms): 18 s on 4 vCPUs (AMD EPYC).", "r²SCAN single point, 5 runs (8 atoms): from 13 s (294 k-points, light settings) to 30 s (900 k-points) on 4 vCPUs (AMD EPYC), summing to 98 s.", "r²SCAN relaxation, 2 runs (8 atoms): 11 s (392 k-points, 8 steps) and 17 s (900 k-points, 6 steps) on 16 vCPUs (AMD EPYC).", "r²SCAN single point with band energies (8 atoms, 448 k-points, bands at 352 k-points): 10 s on 16 vCPUs (AMD EPYC).", "Together these used 18 vCPU-minutes."]}}